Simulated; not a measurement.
{"subject": "A step of wet etching: the Si–H bond of Si(OH)F₂–H, attacked in water by HO₂⁻, as an oxidant, with 3 further water molecules", "context": "The molecule can be a dissolved product of etching. The etchant is met in the SC-1 clean. Clusters and etchants are crossed systematically, so this needn't be a workable etch, and one step's rate isn't a film's etch rate.", "cluster_smiles": "O[Si:1](F)(F)[H:2]", "etchant_smiles": "[O-:3][OH:4]", "numbered_atoms": "1 is the centre, 2 leaves it, and 3 or an atom like it attacks, and parts from 4. Protons on N, O, S and halogens are free to move, so the names are of the starting forms.", "total_charge": -1, "method": {"search": "A learned potential (OrbMol-v2), with a correction for the solvent that we fitted to DFT, searched at random for the complexes, intermediates and saddles, with protons passing directly or by way of the other molecules. It kept only paths on which the named etchant breaks the named bond, though a water may bind the centre too, and which leave the cluster's other bonds whole. So an attack by another of the molecules, on another bond or on a capping group may be faster. Most of that search ran on a quicker network that we taught to copy the potential, which then refined the lowest. All structures are closed shells, so no path by way of radicals, or of the solid's own electrons and holes, was searched.", "structures_and_vibrations": "B3LYP-D4 in PySCF, in a C-PCM continuum of water with SMD's radii (but at least 2 Å for metals), then converged the lowest candidates, followed each saddle downhill to both its ends by relaxations in short steps, and gave the vibrations, by differences of its forces. Its basis is def2-SVP on H to F, and def2-TZVP on heavier atoms without the main groups' f functions, with diffuse functions on N, chalcogens and halogens. Every structure, vibration and energy here is from DFT or beyond. ", "energies": "Final energies are single points by PySCF, in the def2-TZVPD basis with density fitting, in SMD's continuum of water at 25 °C, with SMD18's radii for Br and I and at least 2 Å for each metal. Elements past Kr have def2's scalar-relativistic core potentials, and there is no other relativity, no spin–orbit coupling and no counterpoise correction. The second continuum is C-PCM, with 1.2 times the van der Waals radii (1.32 Å for H, and at least 2.4 Å for metals) and no surface tensions. The values in a vacuum are on the same structures. There most ions with two or more negative charges don't bind their last electrons, which only the basis holds in. CCSD(T) is a composite estimate of its basis limit in a vacuum, with ωB97M-V's solvation energy added: Hartree–Fock in quadruple zeta, MP2's correlation extrapolated from triple and quadruple zeta (both by PySCF), and Psi4's DLPNO-CCSD(T) less its local MP2 in triple zeta, with its normal cut-offs, but for a tight one on pairs and looser ones on triples. The bases are jun-cc-pV(n+d)Z for H, B to F and Al to Cl, cc-pwCVnZ for the d block, and aug-cc-pwCVnZ less its highest diffuse shell for the heavier p block, with core potentials from Cu on. The d block's outer cores and the heavier p block's d shells are correlated, and other cores are frozen. On 14 small reactions of ours, the local approximation was 0.014 eV (0.6% of their mean size) from canonical CCSD(T) on average, and at most 0.04 eV (3%), and bound every complex a little too weakly.", "charges_and_bond_orders": "Charges, Wiberg's bond orders (both in intrinsic atomic orbitals) and frontier levels are ωB97M-V's in SMD. Atoms are numbered by their lines in that point's own structure, and angles are in degrees.", "free_energies": "A free energy adds to each method's energy the zero-point and thermal terms of a rigid rotor and harmonic oscillator, with Grimme's free-rotor entropy for soft modes, at 1 mol/L. Each state is the lowest arrangement that was found for it, with no symmetry number or entropy of conformers, so values are for one bond. Changes of conformer and of hydrogen bonds, the moves of protons away from an intermediate's centre or within the reactants' and products' complexes, and a metal's uptake of water are all taken to be fast.", "barriers_and_rates": "The barrier is the largest rise in free energy along the path, from the separate reactants, their complex, or any intermediate that is reached before that rise's top. B3LYP-D4, with estimated thermal terms, judges which minima off the path are so reached. But where such a minimum seemed deep enough to raise the barrier, and its way in lay within about 30 kJ/mol of that top, ωB97M-V at 25 °C settles it for all methods. Every method's barrier is along the path that is lowest by ωB97M-V, which needn't be its own lowest. Rates are Eyring's, with no tunnelling or recrossing. The continuum is that of pure water at 25 °C at every temperature, which is a rough stand-in for a hot or concentrated bath, and its own entropy is counted in the energy. Bringing molecules together costs a gas's entropy here, so a barrier from the separate reactants probably grows too fast with temperature, by roughly 15 kJ/mol in 100 K, and these rates give no reliable activation energy."}, "known_errors": "These calculations missed their check against measurements, in every method. On 31 measured rates of molecules in water, ωB97M-V's barriers are 13 kJ/mol (17%) off on average, which is over a hundredfold in rate. It orders 49 of 53 clearly different pairs of molecules' rates rightly, but its differences are about as far off as the measured ones are large. Against 19 etch rates of Si, Ge and their compounds, each taken as one site's barrier, it's 27 kJ/mol (30%) off, and orders only 16 of 21 clear pairs rightly, so it doesn't predict selectivities. Its 22 activation energies are 30 kJ/mol (51%) too low on average. No molecule tested an oxidation, fluoride's attack on Si, or any bond of Si or Ge but Si–O, and nothing tested HfO₂, ZrO₂, a low-k film or any III–V compound but AlN. For Si–Si and Si–H bonds, ωB97M-V's barriers are 4 kJ/mol (5%) off on average against five etch rates of silicon, in baths with no oxidant. In our oxidations by peroxides, ωB97M-V is on average 14 kJ/mol (about 12% of the barrier) above CCSD(T) at 100 highest saddles whose O–O is over 1.7 Å, by up to 49, but on average level with it at 292 shorter ones. So a barrier with a long O–O is probably too high, and its choice between two mechanisms with unlike O–O lengths is unreliable. The products' complex is the lowest oxidised form that was found, which may lie further steps beyond the last saddle. In our own tests, three new searches in place of the one, with an earlier and less thorough way of following them up, moved 102 barriers by 4 kJ/mol (6%) on average, 13 of them by over 10, and by at most 26. Converging and vibrating the structures again in a triple-zeta basis on every atom moved 21 smaller cases' barriers by 1.2 kJ/mol (1.4%) on average, and by at most 4. The forces leave out the grid's response. Adding it, on a finer grid, moved 34 structures' free energies by 0.3 kJ/mol on average (0.4% of a typical barrier), and by at most 3.", "separate_reactants": {"about": "The zero of every level is the cluster alone at 1 mol/L, and the etchant together with its waters at 1 mol/L, each in the continuum. The etchant's waters are arranged as in a further search, for forms with fewer hydrogen bonds, whose softer vibrations lower the free energy. ", "cluster": {"centre": "Si2", "centre's_charge": 1.83, "centre's_neighbours": [{"atoms": "Si2–H6", "group": "H, which leaves", "length_ang": 1.456, "bond_order": 0.87, "charge": -0.19}, {"atoms": "Si2–O1", "group": "OH", "length_ang": 1.611, "bond_order": 0.82, "charge": -0.91, "hydrogen_bonds_accepted": 0, "angle_from_the_leaving_atom": 110}, {"atoms": "Si2–F3", "group": "F", "length_ang": 1.605, "bond_order": 0.63, "charge": -0.58, "hydrogen_bonds_accepted": 0, "angle_from_the_leaving_atom": 110}, {"atoms": "Si2–F4", "group": "F", "length_ang": 1.605, "bond_order": 0.63, "charge": -0.58, "hydrogen_bonds_accepted": 0, "angle_from_the_leaving_atom": 110}], "highest_filled_eV": -12.72, "lowest_empty_eV": 0.904}, "etchant_with_its_waters": {"molecules": "HO₂⁻ + 3 H₂O", "highest_filled_eV": -8.871, "imaginary_modes_counted_as_real_per_cm": ["54i"]}}, "mechanism": "oxidation in several steps", "lowest_path_found": [{"point": "the reactants' complex", "molecules": "SiHOF₂⁻ + H₂O₂ + 3 H₂O", "free_energy_at_25_C_kJ_per_mol": {"ωB97M-V": -14.8, "PBE0-D3(BJ)": -17.7, "r²SCAN-D4": -18.8, "LC-ωPBE-D3(BJ)": -10.7, "CCSD(T)": -14.4, "ωB97M-V in C-PCM": -22.8}, "energy_without_thermal_terms_by_ωB97M-V_kJ_per_mol": -89.8, "centre": "Si2", "centre's_charge": 1.76, "centre's_neighbours": [{"atoms": "Si2–H5", "group": "H, which leaves", "length_ang": 1.469, "bond_order": 0.83, "charge": -0.24}, {"atoms": "Si2–O1", "group": "O", "length_ang": 1.569, "bond_order": 1.01, "charge": -1.05, "hydrogen_bonds_accepted": 3, "angle_from_the_leaving_atom": 117}, {"atoms": "Si2–F3", "group": "F", "length_ang": 1.626, "bond_order": 0.6, "charge": -0.6, "hydrogen_bonds_accepted": 0, "angle_from_the_leaving_atom": 106}, {"atoms": "Si2–F4", "group": "F", "length_ang": 1.626, "bond_order": 0.6, "charge": -0.6, "hydrogen_bonds_accepted": 0, "angle_from_the_leaving_atom": 106}]}, {"point": "saddle 1", "what": "Between the two ends of its descents, Si2–O6 forms.", "unstable_mode_per_cm": "27i", "that_mode_mostly_changes": ["Si2–O6"], "free_energy_at_25_C_kJ_per_mol": {"ωB97M-V": 38.1, "PBE0-D3(BJ)": 34.5, "r²SCAN-D4": 28.7, "LC-ωPBE-D3(BJ)": 42.2, "CCSD(T)": 42.8, "ωB97M-V in C-PCM": 39.1}, "energy_without_thermal_terms_by_ωB97M-V_kJ_per_mol": -31.1, "centre": "Si2", "centre's_charge": 1.8, "centre's_neighbours": [{"atoms": "Si2–H5", "group": "H, which leaves", "length_ang": 1.461, "bond_order": 0.84, "charge": -0.22}, {"atoms": "Si2–O1", "group": "OH", "length_ang": 1.598, "bond_order": 0.86, "charge": -0.96, "hydrogen_bonds_accepted": 0, "angle_from_the_leaving_atom": 118}, {"atoms": "Si2–F3", "group": "F", "length_ang": 1.613, "bond_order": 0.62, "charge": -0.59, "hydrogen_bonds_accepted": 0, "angle_from_the_leaving_atom": 108}, {"atoms": "Si2–F4", "group": "F", "length_ang": 1.611, "bond_order": 0.62, "charge": -0.59, "hydrogen_bonds_accepted": 0, "angle_from_the_leaving_atom": 108}, {"atoms": "Si2–O6", "group": "O(O)", "length_ang": 3.37, "bond_order": 0.03, "charge": -0.69, "hydrogen_bonds_accepted": 1, "angle_from_the_leaving_atom": 71}], "other_imaginary_modes_counted_as_real_per_cm": ["16i"]}, {"point": "intermediate 1", "what": "an adduct", "molecules": "SiH₃O₃F₂⁻ + 3 H₂O", "free_energy_at_25_C_kJ_per_mol": {"ωB97M-V": -30.9, "PBE0-D3(BJ)": -28.4, "r²SCAN-D4": -33.7, "LC-ωPBE-D3(BJ)": -25.1, "CCSD(T)": -27.0, "ωB97M-V in C-PCM": -39.7}, "energy_without_thermal_terms_by_ωB97M-V_kJ_per_mol": -107.5, "centre": "Si2", "centre's_charge": 1.72, "centre's_neighbours": [{"atoms": "Si2–H5", "group": "H, which leaves", "length_ang": 1.487, "bond_order": 0.79, "charge": -0.27}, {"atoms": "Si2–O1", "group": "OH", "length_ang": 1.663, "bond_order": 0.73, "charge": -0.94, "hydrogen_bonds_accepted": 0, "angle_from_the_leaving_atom": 125}, {"atoms": "Si2–F3", "group": "F", "length_ang": 1.711, "bond_order": 0.49, "charge": -0.67, "hydrogen_bonds_accepted": 0, "angle_from_the_leaving_atom": 90}, {"atoms": "Si2–F4", "group": "F", "length_ang": 1.654, "bond_order": 0.57, "charge": -0.62, "hydrogen_bonds_accepted": 0, "angle_from_the_leaving_atom": 122}, {"atoms": "Si2–O6", "group": "O(O)", "length_ang": 1.808, "bond_order": 0.52, "charge": -0.55, "hydrogen_bonds_accepted": 1, "angle_from_the_leaving_atom": 82}]}, {"point": "saddle 2", "what": "Between the two ends of its descents, H5–O7 forms, Si2–H5 breaks, O6–O7 breaks and H16 moves from O9 to O6.", "unstable_mode_per_cm": "718i", "that_mode_mostly_changes": ["H5–O7"], "free_energy_at_25_C_kJ_per_mol": {"ωB97M-V": 44.9, "PBE0-D3(BJ)": 24.4, "r²SCAN-D4": -13.0, "LC-ωPBE-D3(BJ)": 68.7, "CCSD(T)": 31.1, "ωB97M-V in C-PCM": 36.5}, "energy_without_thermal_terms_by_ωB97M-V_kJ_per_mol": -23.9, "centre": "Si2", "centre's_charge": 1.83, "centre's_neighbours": [{"atoms": "Si2–H5", "group": "H, which leaves", "length_ang": 1.605, "bond_order": 0.47, "charge": -0.16}, {"atoms": "Si2–O1", "group": "OH", "length_ang": 1.637, "bond_order": 0.75, "charge": -0.95, "hydrogen_bonds_accepted": 0, "angle_from_the_leaving_atom": 100}, {"atoms": "Si2–F3", "group": "F", "length_ang": 1.641, "bond_order": 0.57, "charge": -0.61, "hydrogen_bonds_accepted": 0, "angle_from_the_leaving_atom": 92}, {"atoms": "Si2–F4", "group": "F", "length_ang": 1.658, "bond_order": 0.55, "charge": -0.61, "hydrogen_bonds_accepted": 0, "angle_from_the_leaving_atom": 157}, {"atoms": "Si2–O7", "group": "O(O)", "length_ang": 1.672, "bond_order": 0.7, "charge": -0.6, "hydrogen_bonds_accepted": 0, "angle_from_the_leaving_atom": 61}], "other_changing_bonds": [{"atoms": "H5–O7", "length_ang": 1.655, "bond_order": 0.27}, {"atoms": "O6–O7", "length_ang": 1.766, "bond_order": 0.62}]}, {"point": "the products' complex", "molecules": "SiH₃O₃F₂⁻ + 3 H₂O", "free_energy_at_25_C_kJ_per_mol": {"ωB97M-V": -483.1, "PBE0-D3(BJ)": -471.8, "r²SCAN-D4": -478.2, "LC-ωPBE-D3(BJ)": -479.6, "CCSD(T)": -491.9, "ωB97M-V in C-PCM": -485.4}, "energy_without_thermal_terms_by_ωB97M-V_kJ_per_mol": -571.7, "centre": "Si2", "centre's_charge": 1.95, "centre's_neighbours": [{"atoms": "Si2–H5", "group": "H(O), which leaves", "length_ang": 2.238, "bond_order": 0, "charge": 0.4}, {"atoms": "Si2–O1", "group": "OH", "length_ang": 1.684, "bond_order": 0.67, "charge": -0.9, "hydrogen_bonds_accepted": 1}, {"atoms": "Si2–F3", "group": "F", "length_ang": 1.737, "bond_order": 0.48, "charge": -0.67, "hydrogen_bonds_accepted": 0}, {"atoms": "Si2–F4", "group": "F", "length_ang": 1.708, "bond_order": 0.47, "charge": -0.63, "hydrogen_bonds_accepted": 1}, {"atoms": "Si2–O6", "group": "OH", "length_ang": 1.673, "bond_order": 0.71, "charge": -0.93, "hydrogen_bonds_accepted": 0}, {"atoms": "Si2–O8", "group": "OH", "length_ang": 1.686, "bond_order": 0.67, "charge": -0.89, "hydrogen_bonds_accepted": 1}]}], "barrier": {"at_25_C_kJ_per_mol": {"ωB97M-V": 83.0, "PBE0-D3(BJ)": 68.5, "r²SCAN-D4": 65.9, "LC-ωPBE-D3(BJ)": 102.8, "CCSD(T)": 76.0, "ωB97M-V in C-PCM": 84.0}, "range_over_the_methods_kJ_per_mol": 36.9, "that_range_as_percent_of_ωB97M-V's_barrier": 44, "by_ωB97M-V_it_runs": "from intermediate 2, a side well that is reached more easily than that top, to saddle 2", "its_parts_by_ωB97M-V_kJ_per_mol": {"energy_in_a_vacuum": 113.2, "the_continuum": -13.4, "zero_point_energy": -14.9, "thermal_enthalpy": 1.4, "minus_T_times_entropy": -3.3}, "the_same_rise_by_the_structures'_B3LYP-D4_kJ_per_mol": 57.5}, "rates": [{"celsius": 25, "barrier_by_ωB97M-V_kJ_per_mol": 83.0, "log10_of_the_rate_per_second_with_1_mol_per_L_of_etchant": {"ωB97M-V": -1.7, "PBE0-D3(BJ)": 0.8, "r²SCAN-D4": 1.3, "LC-ωPBE-D3(BJ)": -5.2, "CCSD(T)": -0.5, "ωB97M-V in C-PCM": -1.9}, "log10_of_the_dilute_rate_constant_from_the_separate_reactants_by_ωB97M-V_L_per_mol_s": 4.9}, {"celsius": 80, "barrier_by_ωB97M-V_kJ_per_mol": 82.6, "log10_of_the_rate_per_second_with_1_mol_per_L_of_etchant": {"ωB97M-V": 0.7, "PBE0-D3(BJ)": 2.8, "r²SCAN-D4": 3.2, "LC-ωPBE-D3(BJ)": -2.3, "CCSD(T)": 1.7, "ωB97M-V in C-PCM": 0.5}}], "other_minima": [{"point": "intermediate 2", "what": "an adduct", "molecules": "SiH₃O₂F₂⁻ + H₂O₂ + 2 H₂O", "free_energy_at_25_C_kJ_per_mol": {"ωB97M-V": -38.0, "PBE0-D3(BJ)": -34.0, "r²SCAN-D4": -37.1, "LC-ωPBE-D3(BJ)": -34.1, "CCSD(T)": -33.2, "ωB97M-V in C-PCM": -44.9}, "energy_without_thermal_terms_by_ωB97M-V_kJ_per_mol": -123.7, "centre": "Si2", "centre's_charge": 1.72, "centre's_neighbours": [{"atoms": "Si2–H5", "group": "H, which leaves", "length_ang": 1.478, "bond_order": 0.82, "charge": -0.26}, {"atoms": "Si2–O1", "group": "OH", "length_ang": 1.687, "bond_order": 0.68, "charge": -0.89, "hydrogen_bonds_accepted": 1, "angle_from_the_leaving_atom": 121}, {"atoms": "Si2–F3", "group": "F", "length_ang": 1.736, "bond_order": 0.45, "charge": -0.64, "hydrogen_bonds_accepted": 1, "angle_from_the_leaving_atom": 90}, {"atoms": "Si2–F4", "group": "F", "length_ang": 1.738, "bond_order": 0.47, "charge": -0.67, "hydrogen_bonds_accepted": 0, "angle_from_the_leaving_atom": 90}, {"atoms": "Si2–O8", "group": "OH", "length_ang": 1.69, "bond_order": 0.67, "charge": -0.88, "hydrogen_bonds_accepted": 1, "angle_from_the_leaving_atom": 121}]}], "ways_into_side_wells": [{"from": "the reactants' complex", "to": "an adduct", "point": "saddle 3", "what": "Between the two ends of its descents, Si2–O10 forms and H11 moves from O6 to O1.", "unstable_mode_per_cm": "136i", "that_mode_mostly_changes": ["Si2–O10"], "free_energy_at_25_C_kJ_per_mol": {"ωB97M-V": 26.9, "PBE0-D3(BJ)": 26.0, "r²SCAN-D4": 19.8, "LC-ωPBE-D3(BJ)": 32.2, "CCSD(T)": 34.8, "ωB97M-V in C-PCM": 19.9}, "energy_without_thermal_terms_by_ωB97M-V_kJ_per_mol": -47.0, "centre": "Si2", "centre's_charge": 1.74, "centre's_neighbours": [{"atoms": "Si2–H5", "group": "H, which leaves", "length_ang": 1.464, "bond_order": 0.83, "charge": -0.24}, {"atoms": "Si2–O1", "group": "OH", "length_ang": 1.604, "bond_order": 0.86, "charge": -0.98, "hydrogen_bonds_accepted": 0, "angle_from_the_leaving_atom": 123}, {"atoms": "Si2–F3", "group": "F", "length_ang": 1.628, "bond_order": 0.59, "charge": -0.6, "hydrogen_bonds_accepted": 0, "angle_from_the_leaving_atom": 116}, {"atoms": "Si2–F4", "group": "F", "length_ang": 1.659, "bond_order": 0.55, "charge": -0.63, "hydrogen_bonds_accepted": 0, "angle_from_the_leaving_atom": 98}, {"atoms": "Si2–O10", "group": "OH₂", "length_ang": 2.304, "bond_order": 0.21, "charge": -0.77, "hydrogen_bonds_accepted": 0, "angle_from_the_leaving_atom": 77}], "other_changing_bonds": [{"atoms": "O1–H11", "length_ang": 1.068, "bond_order": 0.58}, {"atoms": "O6–H11", "length_ang": 1.411, "bond_order": 0.26}]}, {"from": "an adduct", "to": "intermediate 2", "point": "saddle 4", "what": "Between the two ends of its descents, H13 moves from O8 to O6 and H17 moves from O10 to O8.", "unstable_mode_per_cm": "847i", "that_mode_mostly_changes": ["O8–H13", "O6–H13"], "free_energy_at_25_C_kJ_per_mol": {"ωB97M-V": 24.1, "PBE0-D3(BJ)": 17.7, "r²SCAN-D4": 9.1, "LC-ωPBE-D3(BJ)": 23.2, "CCSD(T)": 34.5, "ωB97M-V in C-PCM": 17.2}, "energy_without_thermal_terms_by_ωB97M-V_kJ_per_mol": -43.7, "centre": "Si2", "centre's_charge": 1.73, "centre's_neighbours": [{"atoms": "Si2–H5", "group": "H, which leaves", "length_ang": 1.476, "bond_order": 0.81, "charge": -0.26}, {"atoms": "Si2–O1", "group": "OH", "length_ang": 1.653, "bond_order": 0.76, "charge": -0.95, "hydrogen_bonds_accepted": 0, "angle_from_the_leaving_atom": 123}, {"atoms": "Si2–F3", "group": "F", "length_ang": 1.65, "bond_order": 0.57, "charge": -0.61, "hydrogen_bonds_accepted": 0, "angle_from_the_leaving_atom": 121}, {"atoms": "Si2–F4", "group": "F", "length_ang": 1.704, "bond_order": 0.5, "charge": -0.66, "hydrogen_bonds_accepted": 0, "angle_from_the_leaving_atom": 91}, {"atoms": "Si2–O10", "group": "OH₂", "length_ang": 1.877, "bond_order": 0.44, "charge": -0.78, "hydrogen_bonds_accepted": 0, "angle_from_the_leaving_atom": 86}], "other_changing_bonds": [{"atoms": "O6–H13", "length_ang": 1.187, "bond_order": 0.45}, {"atoms": "O8–H13", "length_ang": 1.238, "bond_order": 0.41}, {"atoms": "O8–H17", "length_ang": 1.356, "bond_order": 0.31}, {"atoms": "O10–H17", "length_ang": 1.103, "bond_order": 0.54}]}], "net_reaction": {"about": "That bond's reaction with the neutral reagent, between separate molecules in the continuum with no explicit water, each at 1 mol/L but for water, which is pure. The path's own products may differ from these, as by taking up water. Against eight measured equilibria, ωB97M-V's net reactions are 28 kJ/mol (109%) too favourable for the four in which HF replaces a borate's OH, and 6 (47%) off on average for the rest.", "smiles": "OO + O[SiH](F)F >> O + O[Si](O)(F)F", "free_energy_at_25_C_kJ_per_mol": {"ωB97M-V": -443.5, "PBE0-D3(BJ)": -438.2, "r²SCAN-D4": -443.0, "LC-ωPBE-D3(BJ)": -444.1, "CCSD(T)": -456.4, "ωB97M-V in C-PCM": -441.3}, "energy_without_thermal_terms_by_ωB97M-V_kJ_per_mol": -459.8}, "other_saddles_or_held_points": {"about": "These are the structures' own B3LYP-D4 energies, with no thermal terms, above the reactants' complex. None is on the paths above.", "list": [{"between": ["intermediate 1", "an adduct"], "is_a_saddle": true, "energy_kJ_per_mol": 48.7, "changing_bonds_ang": ["Si–O 2.35"]}, {"between": ["the reactants' complex", "an adduct"], "is_a_saddle": true, "energy_kJ_per_mol": 51.7, "changing_bonds_ang": ["Si–O 2.08", "O–H 1.21", "O–H 1.21"]}, {"between": ["the reactants' complex", "intermediate 2"], "is_a_saddle": true, "energy_kJ_per_mol": 57.4, "changing_bonds_ang": ["Si–O 1.94", "O–H 1.65", "O–H 1.26", "O–H 1.16", "O–H 1.39", "O–H 1.09"]}, {"between": ["intermediate 2", "intermediate 1"], "is_a_saddle": true, "energy_kJ_per_mol": 69.4, "changing_bonds_ang": ["Si–O 1.92", "O–H 1.43", "O–H 1.42", "O–H 1.06", "O–H 1.21", "O–H 1.07", "O–H 1.21"]}]}, "starts_in_the_search": 9164, "doubts": ["Some of these results are doubtful; see the notes after them."], "series": ["Si–H, with OH or F on the centre, in which what changes is the number of F groups on the centre", "Si(OH)F₂–H with each etchant"], "structures_ang": {"the separate cluster": ["O -0.076 -0.107 1.267", "Si -0.132 0.186 -0.316", "F -0.520 -1.137 -1.138", "F 1.315 0.588 -0.883", "H 0.504 -0.777 1.667", "H -1.091 1.247 -0.597"], "the reactants' complex": ["O 0.356 -1.094 -0.061", "Si 1.161 -2.418 -0.309", "F 1.643 -2.574 -1.855", "F 2.578 -2.444 0.488", "H 0.493 -3.683 0.027", "O 1.256 0.996 1.293", "O 0.058 1.644 1.774", "O -1.667 -0.656 1.720", "O -0.820 2.776 -0.486", "O -0.643 0.497 -1.947", "H 0.911 0.187 0.802", "H -0.260 2.141 0.965", "H -1.017 -0.978 1.050", "H -1.277 0.210 1.951", "H -0.201 3.416 -0.870", "H -0.774 1.980 -1.080", "H -0.284 -0.144 -1.269", "H -1.511 0.144 -2.194"], "saddle 1": ["O 0.968 -1.701 -0.742", "Si 2.407 -1.089 -0.410", "F 3.428 -1.681 -1.509", "F 2.469 0.500 -0.670", "H 2.969 -1.352 0.912", "O 0.051 -0.517 1.932", "O -0.758 -1.386 1.065", "O -2.754 0.129 -0.012", "O -0.901 1.551 -1.454", "O 0.133 1.860 1.010", "H 0.208 -1.596 -0.047", "H -1.503 -0.814 0.740", "H -3.330 -0.425 -0.561", "H -2.183 0.627 -0.649", "H -0.320 0.932 -1.923", "H -0.451 1.710 -0.578", "H -0.513 2.363 1.526", "H 0.078 0.889 1.372"], "intermediate 1": ["O 2.018 -0.107 -0.588", "Si 1.173 -1.062 -1.655", "F 2.369 -0.848 -2.859", "F 1.558 -2.668 -1.559", "H 0.138 -0.565 -2.599", "O -0.277 -1.312 -0.605", "O -0.058 -1.927 0.698", "O -2.352 0.381 -0.321", "O -1.319 2.129 1.482", "O 0.736 0.411 1.839", "H 1.593 0.100 0.270", "H -1.744 1.570 0.780", "H -1.588 -0.239 -0.473", "H -2.565 0.739 -1.195", "H 0.028 1.107 1.794", "H -1.041 2.939 1.027", "H 1.163 0.498 2.704", "H 0.168 -1.144 1.260"], "saddle 2": ["O 0.113 -1.581 1.109", "Si 1.283 -1.420 -0.025", "F 2.011 -2.854 -0.352", "F 2.500 -0.903 0.975", "H 0.392 -1.498 -1.358", "O 2.273 1.281 -0.707", "O 1.320 -0.150 -1.111", "O -2.419 -1.259 0.253", "O 0.191 2.334 0.605", "O -2.022 1.291 -0.604", "H -0.827 -1.545 0.785", "H -1.228 1.679 -0.150", "H 2.879 0.878 -0.060", "H -2.329 -0.330 -0.086", "H 0.245 2.008 1.515", "H 0.997 1.959 0.147", "H -2.631 -1.793 -0.527", "H -2.748 1.902 -0.411"], "the products' complex": ["O 0.051 -1.607 -0.042", "Si -0.179 -0.685 1.348", "F 1.153 -1.482 2.128", "F -1.480 0.112 0.579", "H -0.796 -1.728 3.228", "O -1.229 -1.195 2.546", "O -2.270 0.331 -2.083", "O 0.609 0.800 1.472", "O 0.518 -0.095 -2.369", "O 0.983 2.219 -0.866", "H 0.768 -2.252 0.047", "H -1.348 0.208 -2.395", "H 1.467 0.739 1.917", "H -2.162 0.262 -1.115", "H 0.398 -0.698 -1.602", "H 0.758 0.760 -1.943", "H 1.894 2.550 -0.851", "H 0.864 1.762 0.002"], "intermediate 2": ["O 0.475 -0.318 1.707", "Si 1.742 0.091 0.671", "F 1.154 -1.083 -0.464", "F 2.337 1.273 1.797", "H 3.033 -0.626 0.732", "O -0.863 1.417 -1.831", "O -1.733 1.907 -0.787", "O 1.469 1.287 -0.491", "O -1.184 -2.122 -1.376", "O -2.069 -0.359 0.604", "H 0.481 0.187 2.534", "H -1.200 -0.359 1.071", "H 0.022 1.374 -1.375", "H -1.929 1.075 -0.263", "H -0.296 -1.811 -1.096", "H -1.199 -3.066 -1.155", "H 1.707 2.177 -0.188", "H -1.946 -1.045 -0.090"], "saddle 3": ["O 0.753 -1.048 -1.213", "Si 0.166 0.001 -2.275", "F 0.985 1.402 -2.399", "F 0.753 -0.648 -3.684", "H -1.249 0.057 -2.646", "O 0.103 -1.659 1.096", "O 0.977 -0.947 2.024", "O -2.177 -0.390 1.167", "O 1.340 1.617 1.157", "O -0.758 1.218 -0.550", "H 0.461 -1.238 -0.203", "H 1.781 -1.493 2.035", "H -2.844 -0.977 0.782", "H -1.325 -0.937 1.203", "H 1.268 0.696 1.515", "H 1.179 2.196 1.917", "H -1.377 0.678 0.001", "H -0.035 1.472 0.075"], "saddle 4": ["O 0.540 -1.208 -1.298", "Si -0.064 0.068 -2.156", "F 0.994 1.299 -2.454", "F 0.345 -0.650 -3.645", "H -1.482 0.164 -2.556", "O -0.036 -1.632 1.340", "O 0.906 -0.908 2.172", "O -1.904 -0.117 1.056", "O 1.400 1.596 1.138", "O -0.559 1.045 -0.631", "H 0.389 -1.273 -0.321", "H 0.562 -1.032 3.074", "H -0.982 -0.919 1.255", "H -2.643 -0.613 0.672", "H 1.281 0.719 1.574", "H 2.295 1.574 0.766", "H -1.242 0.545 0.076", "H 0.201 1.343 -0.060"]}, "notes_on_the_results": {"doubts": ["For saddle 1: the surface is so flat that the vibrations don't confirm it as a saddle."]}, "run_times": ["search by a learned potential (OrbMol-v2) plus a model of solvation, 3 runs (12 to 18 atoms): 128 to 1,113 s each on 16 vCPUs (AMD EPYC).", "convergence of saddles, with the descents to their ends, by B3LYP-D4 in C-PCM water, in PySCF, 15 runs (18 atoms): 37 to 684 s each on 8 vCPUs (AMD EPYC, Intel Xeon).", "relaxation of the lowest candidates by B3LYP-D4 in C-PCM water, in PySCF, 4 runs (18 atoms): 184 to 414 s each on 8 vCPUs (AMD EPYC).", "vibrations by B3LYP-D4 in C-PCM water, in PySCF, 8 runs (18 atoms): 195 to 255 s each on 16 vCPUs (AMD EPYC, Intel Xeon).", "def2-TZVPD single points in PySCF, in four functionals in SMD water, and in ωB97M-V also in C-PCM and a vacuum, 18 runs (3 to 18 atoms): 18 to 441 s each on 4 vCPUs (AMD EPYC, Intel Xeon).", "search by a learned potential (OrbMol-v2) plus a model of solvation, 4 runs (3 to 7 atoms): 10 to 119 s each on 4 vCPUs (AMD EPYC).", "relaxation of the lowest candidates by B3LYP-D4 in C-PCM water, in PySCF, 6 runs (3 to 12 atoms): 17 to 139 s each on 4 vCPUs (AMD EPYC).", "vibrations by B3LYP-D4 in C-PCM water, in PySCF, 6 runs (3 to 12 atoms): 7 to 170 s each on 4 vCPUs (AMD EPYC).", "search by a learned potential (OrbMol-v2) plus a model of solvation, with no result as it stopped with an error: 42 s on 16 vCPUs (Intel Xeon)."]}